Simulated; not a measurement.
{"formula": "Sr2NiRh3Sb4", "space_group": "P-4m2", "property": "optical response and colour of a metal", "method": {"name": "r²SCAN", "program": "dft", "known_error": "In our tests on 21 metals, its reflectance near 633 nm missed the measured one by 4 percentage points in the median, but by 19 to 28 in copper, TiN and AuAl₂, and in an earlier test by 38 in VN."}, "notes": ["The spectrum is that of independent particles, without local fields or spin–orbit coupling. The free electrons' damping isn't calculated, but taken as 0.1 eV. The transitions between bands are smeared by 0.1 eV, and their lifetimes, which would smooth peaks and dips, are left out.", "A reflectance is a flat surface's at normal incidence, and the colour is that of its mirror reflection in daylight. They and ε are means over polarisations. The film is free-standing and has that mean ε, and the sunlight is AM1.5G. The sphere is far smaller than the wavelength, and a value for a range is a mean over photon energy.", "The lowest plasmon is taken as the first energy at which ε₁ rises through zero with an ε₂ under 2, or under 5 if that zero is sharp. The strongest peak of energy loss can lie far higher. Over 8 eV ε₁ often grazes zero, so the plasmon can be many eV wide, and another zero could have counted. Its energy hasn't been tested against measurement."], "structure": {"cell": {"a": 4.599, "c": 10.366}, "sites": [["Sr", "2g", 0, 0.5, 0.2452], ["Ni", "1a", 0, 0, 0], ["Rh", "1b", 0.5, 0.5, 0], ["Rh", "2g", 0, 0.5, 0.6231], ["Sb", "1c", 0.5, 0.5, 0.5], ["Sb", "1d", 0, 0, 0.5], ["Sb", "2g", 0, 0.5, 0.8789]], "relaxed_in": "r²SCAN", "starting_structure": "a calculated one from the Alexandria database"}, "values": {"unscreened_plasma_energy_of_free_electrons_eV": 4.19, "least_unscreened_plasma_energy_over_polarisations_eV": 2.77, "polarisation_of_plasmon_and_onset": "across c", "lowest_plasmon_eV": 14.53, "interband_onset_eV": null, "reflectance_percent": {"450 nm": 36, "550 nm": 46, "633 nm": 50, "650 nm": 52}, "permittivity_at_633_nm": {"ε1": -3.1, "ε2": 9.2}, "interband_ε2": {"0.5 eV": 57, "0.75 eV": 39, "1 eV": 31, "1.25 eV": 22, "1.5 eV": 12, "2 eV": 9.1, "3 eV": 5.7, "5 eV": 7.8}, "plasmonic_quality_−ε1/ε2_at_633_nm": 0.34, "colour_CIELAB": {"L*": 73, "a*": 0, "b*": 10, "C*": 10}, "sunlight_absorbed_by_an_opaque_piece_percent": 42, "daylight_through_a_10_nm_film_percent": 44, "width_of_hyperbolic_range_eV": 0.0, "absorption_of_a_small_sphere_in_water_um2_per_um3": {"400 to 700 nm": 30, "700 to 1350 nm": 7.6}, "mean_interband_ε2_from_800_to_2500_nm": 31}, "ground_state": {"method": "r²SCAN", "program": "dft", "energy_above_hull_meV_per_atom": 23, "magnetic_order": "none"}, "notes_on_the_results": {"notes": ["The free electrons' plasma energy is 4.19 eV (4.8 across c and 2.8 along c). The plasmon is given for light polarised across c, where the crystal conducts best. That polarisation's ε₁ first rises through zero at 2.98 eV, but with an ε₂ of 6.6 that is too damped to count as a plasmon. The lowest zero that is sharp, or has little loss, is the plasmon at 14.53 eV.", "Up to 8 eV, the mean ε₂ of the transitions between bands has a local peak of 8.9 at 5.4 eV. For light polarised across c, the ε₂ of the transitions between bands is already over 1 at 0.3 eV, the lowest energy that is looked at, so no onset is given. A clear window, in which it stays under 1 just above the plasmon, is looked for only where the plasmon lies under 5 eV.", "At 633 nm, by axis, ε is −1.7 + 9.7i across c and −6.0 + 8.3i along c. Depending on the polarisation, it reflects 46% across c and 59% along c, a contrast of 13 points.", "Between 0.5 and 5 eV, a small sphere of it in water absorbs with its most prominent peak at 3.00 eV, where its cross-section for each volume is 38 μm² per μm³ and ε is 0.56 + 4.4i for the polarisation that absorbs most. The sphere's plasmon needs ε₁ near −3.5 and a small ε₂.", "From 5.89 eV to 7.24 eV, ε₁ is negative for one polarisation and positive for another, and that is the widest of several such stretches. But to count as hyperbolic it has to be larger in size than ε₂ in both, and no such range is 0.05 eV wide. Within that stretch it comes nearest at 6.36 eV, where ε is −1.3 + 6.5i across c and 1.4 + 4.7i along c."]}, "run_times": {"this_property": ["r²SCAN single point with independent-particle optics (10 atoms, 294 k-points, 147-point k-mesh for the optics, 171 bands, k·p interpolation between the k-points): 2.0 min on 4 vCPUs (AMD EPYC)."]}}